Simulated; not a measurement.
{"formula": "MnRuAl2", "space_group": "P4/mmm", "property": "optical response and colour of a metal", "method": {"name": "r²SCAN", "program": "dft", "known_error": "In our tests on 21 metals, its reflectance near 633 nm missed the measured one by 4 percentage points in the median, but by 19 to 28 in copper, TiN and AuAl₂, and in an earlier test by 38 in VN."}, "notes": ["The spectrum is that of independent particles, without local fields or spin–orbit coupling. The free electrons' damping isn't calculated, but taken as 0.1 eV. The transitions between bands are smeared by 0.1 eV, and their lifetimes, which would smooth peaks and dips, are left out.", "A reflectance is a flat surface's at normal incidence, and the colour is that of its mirror reflection in daylight. They and ε are means over polarisations. The film is free-standing and has that mean ε, and the sunlight is AM1.5G. The sphere is far smaller than the wavelength, and a value for a range is a mean over photon energy. The dip is the lowest clear local minimum from 390 to 750 nm, and its place is only rough.", "These are the figures of the magnetic order that is given, and can change much with that order. The plasma energy and colour can be far off if the moments are false. Its magnetic order, with its orbitals, has less symmetry than the structure, and so adds to any difference between polarisations. Domains, or warmth, would average that part out.", "The lowest plasmon is taken as the first energy at which ε₁ rises through zero with an ε₂ under 2, or under 5 if that zero is sharp. The strongest peak of energy loss can lie far higher. Over 8 eV ε₁ often grazes zero, so the plasmon can be many eV wide, and another zero could have counted. Its energy hasn't been tested against measurement.", "The remaining notes are on the crystal's structure and ground state.", "r²SCAN can give a metal moments that are too large, or that the real one lacks, and can choose the wrong order."], "caution": "The crystal's structure or ground state is in some doubt; see the notes after the results.", "values": {"unscreened_plasma_energy_of_free_electrons_eV": 3.2, "polarisation_of_plasmon_and_onset": "across c", "lowest_plasmon_eV": 20.12, "interband_onset_eV": null, "reflectance_percent": {"450 nm": 53, "550 nm": 51, "633 nm": 49, "650 nm": 49}, "permittivity_at_633_nm": {"ε1": 6.5, "ε2": 20}, "dip_in_reflectance": {"wavelength_nm": 600, "reflectance_percent": 49}, "interband_ε2": {"0.5 eV": 16, "0.75 eV": 16, "1 eV": 17, "1.25 eV": 25, "1.5 eV": 29, "2 eV": 19, "3 eV": 15, "5 eV": 6.6}, "colour_CIELAB": {"L*": 77, "a*": -2, "b*": -1, "C*": 3}, "sunlight_absorbed_by_an_opaque_piece_percent": 48, "daylight_through_a_10_nm_film_percent": 21, "width_of_hyperbolic_range_eV": null, "absorption_of_a_small_sphere_in_water_um2_per_um3": {"400 to 700 nm": 13, "700 to 1350 nm": 4.1}, "mean_interband_ε2_from_800_to_2500_nm": 21}, "structure": {"cell": {"a": 3.09, "c": 5.725}, "sites": [["Mn", "1a", 0, 0, 0], ["Ru", "1b", 0, 0, 0.5], ["Al", "2h", 0.5, 0.5, 0.261]], "relaxed_in": "r²SCAN", "starting_structure": "a calculated one from the Alexandria database"}, "ground_state": {"method": "r²SCAN", "program": "dft", "energy_above_hull_meV_per_atom": 8, "magnetic_order": "antiferromagnetic"}, "notes_on_the_results": {"notes": ["The free electrons' plasma energy is 3.20 eV (3.3 across c and 3.1 along c). The plasmon is given for light polarised across c, where the crystal conducts best. That polarisation's ε₁ first rises through zero at 0.57 eV, but with an ε₂ of 17 that is too damped to count as a plasmon. The lowest zero that is sharp, or has little loss, is the plasmon at 20.12 eV.", "Up to 8 eV, the mean ε₂ of the transitions between bands has a local peak of 31 at 1.4 eV. For light polarised across c, the ε₂ of the transitions between bands is already over 1 at 0.3 eV, the lowest energy that is looked at, so no onset is given. A clear window, in which it stays under 1 just above the plasmon, is looked for only where the plasmon lies under 5 eV.", "At 633 nm, depending on the polarisation, the reflectance runs from 46 to 54%, a contrast of 8 points.", "The absorption of a small sphere of it in water has no strong, clear peak between 0.5 and 5 eV, but rises to 61 μm² per μm³ by 5 eV. The sphere's plasmon needs ε₁ near −3.5 and a small ε₂.", "From 2.40 eV to 3.51 eV, ε₁ is negative for one polarisation and positive for another, and that is the widest of several such stretches. But to count as hyperbolic it has to be larger in size than ε₂ in both, and no such range is 0.05 eV wide. Within that stretch it comes nearest at 2.63 eV, where ε is −0.94 + 19i across c and 4.1 + 19i along c.", "The order of its spins splits polarisations that the structure makes alike, so its contrast between polarisations and any hyperbolic range may owe something to that order, and aren't given as values.", "The remaining notes are on the crystal's structure and ground state.", "In its magnetic order, a distortion strains the crystal by up to 0.5%, which is averaged out in the structure that is given."]}, "run_times": {"this_property": ["r²SCAN single point with independent-particle optics (8 atoms, 792 k-points, 396-point k-mesh for the optics, 93 bands, k·p interpolation between the k-points, spin-polarised): 44 s on 16 vCPUs (AMD EPYC)."]}}